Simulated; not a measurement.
{"formula": "Ca2Ge2Si", "space_group": "C2/m", "property": "band gap", "method": {"name": "HSE06, without phonons or spin–orbit coupling", "program": "dft", "known_error": "In our tests HSE06 closed several narrow gaps, of up to 0.3 eV, and an optical one of 0.75 eV. A zero can also be false where the real crystal has a lower symmetry."}, "values": {"band_gap_eV": 0.0}, "structure": {"cell": {"a": 11.423, "b": 4.319, "c": 10.253, "beta": 115.07}, "sites": [["Ca", "4i", 0.1053, 0, 0.4079], ["Ca", "4i", 0.2776, 0, 0.8401], ["Ge", "4i", 0.0723, 0, 0.9386], ["Ge", "4i", 0.3898, 0, 0.3839], ["Si", "4i", 0.4732, 0, 0.2002]], "relaxed_in": "r²SCAN", "starting_structure": "a calculated one from the Alexandria database"}, "ground_state": {"method": "r²SCAN", "program": "dft", "energy_above_hull_meV_per_atom": 70, "band_gap_eV": 0.0, "magnetic_order": "none"}, "notes_on_the_results": {"notes": ["The valence and conduction bands overlap, by at least 0.55 eV."]}, "run_times": {"this_property": ["HSE06 single point with band energies (10 atoms, 100 k-points, bands at 9 k-points): 44 s on 16 vCPUs (AMD EPYC)."]}}